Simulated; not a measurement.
{"formula": "La2Fe2Al", "space_group": "Cmmm", "property": "orbital make-up of the electronic states", "method": {"name": "r²SCAN, with Löwdin's projections of the states", "program": "our DFT code", "known_error": "In our tests on 61 crystals, our DFT code and VASP agreed within 0.05 eV on a centre and 1 point on a share nine times in ten, but another choice of orbitals often changes a share by 10 to 60% of itself, and typically moves a centre by 0.1 eV, or by 0.3 for an early metal's d and 0.7 for a metal's p."}, "notes": ["Our DFT code projects the states on free atoms' orbitals, made orthogonal by Löwdin's method, and our own script averages over energy, so counts and shares are approximate.", "A shell's centre is the mean energy of the middle 80% of its filled states, over all its element's atoms, and its marks are the means around their 10% and 90% points. Its count includes its share of the bonds, so a formally empty shell has one too.", "Energies are from the Fermi level, and states are counted down to −12 eV, or −17 for La 5d and Al 3p. A shell may have gaps between its marks, so its centre is a mean and needn't be a level. Weight in a distant band can pull a mark far out, and the centre too.", "Densities of states are of both spins, and are converged to about 5%, except beside narrow peaks and in dips. Those at the Fermi level are averaged over about 0.1 eV, so beside a steep edge they take in its tail.", "The rest of the states lies in shells that aren't named, such as most elements' outer s, or in no orbital, as between the atoms. Most metals' empty p shells aren't projected on, so their neighbours' counts and shares take in part of that weight.", "The d shell of La is wide enough to take in part of the neighbours' states, so its weight in the filled states and at the Fermi level can be too high.", "The f shell of La is empty in the free atom, so its count is mixed in from other states, and its weight in the filled states and at the Fermi level depends much on the projection.", "The remaining notes are on the crystal's structure and ground state.", "r²SCAN puts the magnetic metals Cr, Fe and Co too low in energy beside many of their compounds, so one that has been made can seem unstable, most of all where that element is among its competing phases.", "r²SCAN can give a metal moments that are too large, or that the real one lacks, and can choose the wrong order."], "caution": "The crystal's structure or ground state is in some doubt; see the notes after the results.", "structure": {"cell": {"a": 3.766, "b": 13.825, "c": 4.436}, "sites": [["La", "4i", 0, 0.131, 0], ["Fe", "4j", 0, 0.3031, 0.5], ["Al", "2c", 0.5, 0, 0.5]], "relaxed_in": "r²SCAN", "starting_structure": "a guess, made by putting other elements into a known structure and scaling its cell"}, "values": {"filled_shells": {"La 5d": {"electrons_per_atom": 2.4, "centre_eV": -1.85, "lower_mark_eV": -4.4, "upper_mark_eV": -0.4}, "La 4f": {"electrons_per_atom": 0.2, "centre_eV": -1.14, "lower_mark_eV": -3.0, "upper_mark_eV": -0.2}, "Fe 3d": {"electrons_per_atom": 6.7, "centre_eV": -2.25, "lower_mark_eV": -3.5, "upper_mark_eV": -0.6}, "Al 3p": {"electrons_per_atom": 2.2, "centre_eV": -1.63, "lower_mark_eV": -4.6, "upper_mark_eV": -0.3}}, "states_at_the_fermi_level_per_eV_per_atom": 0.66, "mean_states_per_eV_per_atom_in_ranges_from_the_fermi_level": {"−1.5 to 0 eV": 1.11, "−0.3 to 0 eV": 0.78, "0 to 0.3 eV": 0.75, "0 to 1.5 eV": 1.0}, "shares_at_the_fermi_level_percent": {"La 5d": 34, "Fe 3d": 32, "Al 3p": 16, "La 4f": 5, "the rest": 13}, "states_at_the_fermi_level_per_eV_per_atom_of_its_element": {"La 5d": 0.55, "La 4f": 0.081, "Fe 3d": 0.53, "Al 3p": 0.54}}, "ground_state": {"method": "r²SCAN", "program": "our DFT code", "energy_above_hull_meV_per_atom": 232, "magnetic_order": "antiferromagnetic", "kind_of_order_is_decided_in_this_method": false}, "notes_on_the_results": {"notes": ["Within 1.5 eV of the Fermi level the density of states, per eV and atom and averaged over about 0.1 eV, is highest (1.39) at −0.70 eV. It stays above half of that from −2.88 to −0.08 eV, which reaches beyond those 1.5 eV. Within 1.5 eV of the Fermi level it is lowest (0.66) at the Fermi level.", "The remaining notes are on the crystal's structure and ground state.", "The magnetic order is undecided, since the lowest states are too close to rank with confidence."]}, "run_times": {"this_property": ["Our DFT code, r²SCAN single point with density of states (20 atoms, 300 k-points, 1,296-point k-mesh for the density of states, spin-polarised): 5.2 min on 16 vCPUs (AMD EPYC)."]}}